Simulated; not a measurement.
{"step": "cyclo[CCCH2CHCCCHCH]* → CCH2CHCCCHCHC*", "face": "Ir(100)", "about": "Part of a network of reactions for the thermal atomic layer deposition of Ir on itself. The slab was cut from the crystal at rev-vdW-DF2's lattice (a = 3.859 Å), and is 7.7 Å thick, with its lowest 60% of atoms held. In rev-vdW-DF2 its surface energy is 22% above that of the lowest face that was tried, (111). In rev-vdW-DF2's tests of this slab with Cl, CO and an adatom, a finer k-mesh than the energies' moved an energy of adsorption by up to 0.009 eV (0.5%), a wider cell (where the site was the same) by 0.02 eV (0.9%), and more held layers by 0.06 eV (3.3%), where the percentages are of those energies' mean size. This face is as it was cut. A real clean Ir(100) takes on a denser, nearly hexagonal top layer, which many adsorbates undo, and which wasn't calculated.", "method": "Plane-wave PAW DFT in our DFT code. rev-vdW-DF2 made the structures and vibrations, from starts that learned potentials proposed, and r²SCAN+rVV10, optB88-vdW and RPBE are single points on those structures. optB88-vdW is close kin to rev-vdW-DF2, so their agreement shows little, and RPBE has no dispersion, so it binds large fragments too weakly. A star marks what is adsorbed. Each fragment is alone in its cell on a clean face, where a film that grows is crowded and rough. Energies are electronic, with no zero-point energy unless they say so. The slab is Ir80, with its lowest 48 atoms held, in a cell of 1.19 nm² by 25 Å, with a dipole correction. Its k-mesh is 2×2 shifted for structures and 3×3 shifted for energies, which are extrapolated from a Gaussian smearing of 0.2 eV. Each energy had a search for lower electronic states. rev-vdW-DF2's also tested for a magnet, and the other methods have spin only where it found one. Wavenumbers are with the slab held still, so by the reduced mass the stretch of a bond to one of its atoms is too low, by up to about half where that atom is much the lighter. Reactants and products are each at their lowest found, and apart, from runs that aren't among those timed here. Atoms count as bonded within 1.22 times the sum of their covalent radii plus 0.1 Å, and hollows of different stacking aren't told apart.", "search": "The learned potential PET-MAD began 18 scans and 40 guesses with the bonds half made, and refined the lowest, which it also tried at 24 other places. Another learned potential climbed from 32 copies of the lowest tops. DFT tried 1 of the lowest paths, and a lower one may exist. Moves between sites and conformers are taken to be faster than the step. One calculator jumped between all these structures, which is the likely cause of any warning on its trajectory's energy.", "known_errors": ["Against 15 barriers of small molecules on Ru, Rh, Ir and NiAl, derived from measurements (three are those of functionals that match molecular beams, one of them RPBE), the mean absolute error was 0.41 eV (46% of the mean size) in rev-vdW-DF2, 0.50 (55%) in r²SCAN+rVV10, 0.35 (39%) in optB88-vdW and 0.16 (18%) in RPBE. On average rev-vdW-DF2 put the 7 from the gas 0.56 eV (77%) too low, the 5 splittings on the surface 0.29 eV (31%) too low and the 3 recombinations 0.28 eV (22%) too high. In rev-vdW-DF2, 29 differences between them of over 0.2 eV (0.87 on average) were 58% off, and 86% had the right sign. So rev-vdW-DF2 missed our pass mark (0.2 eV and 25%, with differences under 50% off and 85% right in sign). RPBE met it. Trends between faces are barely tested. No measured case had a halogen, a precursor or a large ligand, or was on Mo or a silicide.", "A random 162 steps were searched again on PET-MAD alone, about three times as hard and from another seed. In rev-vdW-DF2 its top was over 0.1 eV lower (about 14% of a typical barrier) in 24, and that much higher in 11. Only 10 of the lower ones were converged saddles that lead to the products, and those were at most 0.5 eV lower.", "As a test of the program alone, VASP made r²SCAN+rVV10 single points on the same structures for 1099 steps of smaller fragments without spin. Its barriers differed from our DFT code's by a mean 0.004 eV (0.6% of their mean size), and by at most 0.03."], "outcome": "The top is a saddle that was converged on DFT's forces, with a negative curvature along its mode. DFT relaxations from its two sides gave the structures before and after it. Those could stop at 0.05 eV/Å, so either may be a shelf and no true minimum.", "top_above_the_reactants_eV": {"rev-vdW-DF2": 1.25, "r²SCAN+rVV10": 1.35, "optB88-vdW": 1.19, "RPBE": 1.22, "range": "0.16 eV, 13% of their mean size (0.16 eV without RPBE)"}, "reaction_energy_eV": {"rev-vdW-DF2": -0.76, "r²SCAN+rVV10": -0.9, "optB88-vdW": -0.79, "RPBE": -0.77, "range": "0.14 eV, 17% of their mean size (0.14 eV without RPBE)", "signs": "agree"}, "rates": {"about": "By transition-state theory, at kT/h over the highest in free energy of the top and the two sides, with no tunnelling, diffusion or count of equivalent paths. Where two fragments meet, a constant is per site, and is to be multiplied by both coverages. The adsorbate's atoms vibrate harmonically on a rigid slab, with imaginary modes and those under 50 cm⁻¹ raised to that, which understates the entropy of what is loosely bound.", "°C": [200, 300, 400], "forward": {"rev-vdW-DF2_zero_point_change_to_the_top_eV": -0.1, "rev-vdW-DF2_prefactor_over_the_top_at_300_°C_per_s": "2.1e+13", "log10_rate_constant_per_s": {"rev-vdW-DF2": [1.0, 3.2, 4.8], "r²SCAN+rVV10": [-0.1, 2.3, 4.0], "optB88-vdW": [1.7, 3.8, 5.3], "RPBE": [1.3, 3.5, 5.0], "range": [1.8, 1.5, 1.3], "range_without_RPBE": [1.8, 1.5, 1.3]}}, "backward": {"rev-vdW-DF2_zero_point_change_to_the_top_eV": -0.05, "rev-vdW-DF2_prefactor_over_the_top_at_300_°C_per_s": "1.1e+13", "log10_rate_constant_per_s": {"rev-vdW-DF2": [-7.9, -4.2, -1.6], "r²SCAN+rVV10": [-10.5, -6.4, -3.5], "optB88-vdW": [-7.6, -3.9, -1.4], "RPBE": [-7.7, -4.0, -1.5], "range": [2.9, 2.5, 2.1], "range_without_RPBE": [2.9, 2.5, 2.1]}}}, "in_rev-vdW-DF2": {"apart": {"cyclo[CCCH2CHCCCHCH]*": "C to 2 Ir (×4); C to 1 Ir (×3)", "CCH2CHCCCHCHC*": "C to 2 Ir (×4); C to 1 Ir (×3)"}, "along_the_path": {"before": {"eV_against_the_top_on_the_structures_mesh": -0.73, "parting_C8–C9_Å": 1.47, "bonded": "C to 2 Ir (×4); C to 1 Ir"}, "top": {"eV_against_the_top_on_the_structures_mesh": 0.0, "parting_C8–C9_Å": 2.02, "bonded": "C to 2 Ir (×4); C to 1 Ir"}, "after": {"eV_against_the_top_on_the_structures_mesh": -1.46, "parting_C8–C9_Å": 3.46, "bonded": "C to 2 Ir (×3); C to 1 Ir; C to 4 Ir"}}, "at_the_top": {"bonds_to_the_slab_Å": {"C1–Ir(s)": [2.05, 2.11], "C2–Ir(s)": [2.14, 2.19], "C3–Ir(s)": [2.14], "C8–Ir(s)": [1.96, 2.02], "C9–Ir(s)": [1.97, 2.08]}, "own_bonds_Å": {"C1–C2": 1.45, "C2–C3": 1.46, "C3–C5": 1.56, "C5–C8": 1.53, "C9–C10": 1.43, "C1–C12": 1.46, "C10–C12": 1.37}, "bader_charge_e": -0.77, "bader_charges_e": {"C1": -0.21, "C2": -0.22, "C3": -0.08, "C5": 0.04, "C8": -0.28, "C9": -0.29, "C10": 0.01, "C12": -0.01}, "work_function_eV": {"clean": 5.81, "with_it": 4.82}, "d_band_centre_of_the_bonded_atoms_when_clean_eV": -2.02, "largest_move_of_a_slab_atom_Å": 0.17, "wavenumbers_cm-1": "498i 152 190 227 276 308 357 402 418 427 447 505 535 553 633 676 741 753 795 840 880 888 936 990 1060 1091 1119 1133 1173 1244 1282 1343 1373 1438 2915 2963 3048 3064 3083", "structure_Å": "C1 0.00 0.00 1.56; C2 1.42 0.28 1.57; C3 1.83 1.55 2.15; H4 2.78 1.62 2.70; C5 0.74 2.57 2.61; H6 1.24 3.51 2.87; H7 0.25 2.20 3.53; C8 -0.32 2.88 1.54; C9 -1.98 1.75 1.58; C10 -1.91 0.89 2.72; H11 -2.67 0.94 3.51; C12 -0.87 0.00 2.73; H13 -0.70 -0.71 3.55; Ir(s) -0.56 -1.24 0.03; Ir(s) -0.53 1.45 0.12; Ir(s) 2.20 -1.12 0.15; Ir(s) 2.21 1.64 0.05; Ir(s) -0.51 4.27 0.16; Ir(s) -3.28 1.60 0.10"}}, "run_times": ["a search for a fragment's poses with the learned potential PET-MAD (93 atoms): 849 s on 16 vCPUs (Intel Xeon).", "a search for a step's saddles with the learned potential PET-MAD (93 atoms): 781 s on 16 vCPUs (AMD EPYC).", "rev-vdW-DF2 search for a saddle and its ends in our DFT code, with the learned potential PET-MAD choosing the steps (93 atoms): 1,018 s on 16 vCPUs (Intel Xeon).", "rev-vdW-DF2 relaxation of a slab in our DFT code (80 atoms): 58 s on 16 vCPUs (Intel Xeon).", "rev-vdW-DF2 single point on a slab in our DFT code, with a search for lower electronic states, 3 runs (80 to 93 atoms): 29 to 648 s each on 16 vCPUs (AMD EPYC).", "r²SCAN+rVV10 single point on a slab in our DFT code, with a search for lower electronic states, 2 runs (80 to 93 atoms): 193 to 664 s each on 16 vCPUs (AMD EPYC, Intel Xeon).", "optB88-vdW single point on a slab in our DFT code, with a search for lower electronic states, 2 runs (80 to 93 atoms): 49 to 236 s each on 16 vCPUs (AMD EPYC, Intel Xeon).", "RPBE single point on a slab in our DFT code, with a search for lower electronic states, 2 runs (80 to 93 atoms): 51 to 56 s each on 16 vCPUs (AMD EPYC).", "searches for saddles and their ends with a learned potential, and not DFT (93 atoms): 21 s on one shared H100.", "rev-vdW-DF2 force constants of an adsorbate by finite differences in our DFT code, 3 runs (93 atoms): 1,038 to 2,203 s each on 16 vCPUs (Intel Xeon)."]}